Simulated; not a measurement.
{"formula": "Ba2CuPoO6", "space_group": "Fm-3m", "property": "magnetic ground state among collinear orders", "method": {"name": "r²SCAN", "program": "dft", "known_error": "On oxides and halides that come out as metals without a U in our tests, it told rightly whether a magnet has a net moment or is an antiferromagnet in 25 of 44, and gave moments to 32 of 38 that have no magnetic order."}, "notes": ["The moments are spins alone, and a site's is that within a sphere whose radius is about 0.4 of its atom's shortest bond.", "The values with spin–orbit coupling rest on a further run, with no atom moved and the spins started along c. All the others leave it out.", "Nearly all the compounds of Po from which the hull is built are copies of like elements' compounds, so a missing competing phase is likelier than usual.", "Without a U, r²SCAN can turn an insulating oxide or halide with moments into a metal.", "r²SCAN can give a metal moments that are too large, or that the real one lacks, and can choose the wrong order."], "caution": "Some of these results are doubtful; see the notes after them.", "values": {"magnetic_order": "ferromagnetic", "kind_of_order_is_decided_in_this_method": true, "net_moment_μB_per_formula_unit": 1.09, "magnetisation_T": 0.09, "site_moments_μB": {"Cu": 0.75, "O": 0.06}, "spin_polarisation_at_fermi_level_percent": -69, "with_spin_orbit": {"sizes_of_spin_moments_μB": {"Cu": 0.75}, "net_spin_moment_μB_per_formula_unit": 1.14}, "without_it_on_the_same_k_points": {"sizes_of_spin_moments_μB": {"Cu": 0.77}, "net_spin_moment_μB_per_formula_unit": 1.14}, "list_of_orders": [{"order": "parallel spins", "energy_meV_per_magnetic_atom": 0}, {"order": "spins opposed in 1/4 of the Cu–Cu pairs at 5.84 Å", "energy_meV_per_magnetic_atom": 27}, {"order": "spins opposed in half of the Cu–Cu pairs at 5.84 Å", "energy_meV_per_magnetic_atom": 38}, {"order": "spins opposed in 2/3 of the Cu–Cu pairs at 5.84 Å (0.5 μB on Cu)", "energy_meV_per_magnetic_atom": 109}]}, "structure": {"cell": {"a": 8.257}, "sites": [["Ba", "8c", 0.25, 0.25, 0.25], ["Cu", "4a", 0, 0, 0], ["Po", "4b", 0.5, 0.5, 0.5], ["O", "24e", 0.2467, 0, 0]], "relaxed_in": "r²SCAN", "starting_structure": "a calculated one, made by putting other elements into a structure from the Materials Project or the Crystallography Open Database, with its cell estimated from like compounds, by learned potentials and a fit to DFT's volumes"}, "ground_state": {"method": "r²SCAN", "program": "dft", "energy_above_hull_meV_per_atom": 0}, "notes_on_the_results": {"notes": ["By their coarse meshes of k-points, the list's energies can be several meV off.", "The polarisation is averaged over about 0.1 eV, and is negative since it favours the minority spin.", "The crystal's relaxation began in space group I4/m with 10 atoms in the primitive cell, and ended within 0.03 Å of the higher symmetry of space group Fm-3m.", "This is the lowest state found from eight collinear starts. The list's distances and energies, per Cu, are from rougher runs with fewer k-points, on the structure relaxed from parallel spins. With the two compared states relaxed and with the full k-points, the best other state of short period (spins opposed in half of the pairs at 5.84 Å) lies 28 meV per Cu higher. An order that turns over less often, as with two layers up and two down, or unevenly, as with one spin in four, lies closer to parallel spins, at +22 meV per Cu with the full k-points, but isn't counted as the best other state. The list leaves out the state without moments, which lies at +124."]}}